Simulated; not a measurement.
{"formula": "CaTaIr", "space_group": "P4/nmm", "property": "optical response and colour of a metal", "method": {"name": "r²SCAN", "program": "dft", "known_error": "In our tests on 21 metals, its reflectance near 633 nm missed the measured one by 4 percentage points in the median, but by 19 to 28 in copper, TiN and AuAl₂, and in an earlier test by 38 in VN."}, "notes": ["The spectrum is that of independent particles, without local fields or spin–orbit coupling. The free electrons' damping isn't calculated, but taken as 0.1 eV. The transitions between bands are smeared by 0.1 eV, and their lifetimes, which would smooth peaks and dips, are left out.", "A reflectance is a flat surface's at normal incidence, and the colour is that of its mirror reflection in daylight. They and ε are means over polarisations. The film is free-standing and has that mean ε, and the sunlight is AM1.5G. The sphere is far smaller than the wavelength, and a value for a range is a mean over photon energy. The dip is the lowest clear local minimum from 390 to 750 nm, and its place is only rough.", "The lowest plasmon is taken as the first energy at which ε₁ rises through zero with an ε₂ under 2, or under 5 if that zero is sharp. The strongest peak of energy loss can lie far higher. Over 8 eV ε₁ often grazes zero, so the plasmon can be many eV wide, and another zero could have counted. Its energy hasn't been tested against measurement."], "structure": {"origin_choice": 2, "cell": {"a": 4.476, "c": 7.026}, "sites": [["Ca", "2c", 0.25, 0.25, 0.3629], ["Ta", "2a", 0.75, 0.25, 0], ["Ir", "2c", 0.25, 0.25, 0.8233]], "relaxed_in": "r²SCAN", "starting_structure": "a calculated one from the Alexandria database"}, "values": {"unscreened_plasma_energy_of_free_electrons_eV": 3.93, "least_unscreened_plasma_energy_over_polarisations_eV": 1.95, "polarisation_of_plasmon_and_onset": "across c", "lowest_plasmon_eV": 13.6, "interband_onset_eV": null, "reflectance_percent": {"450 nm": 33, "550 nm": 43, "633 nm": 41, "650 nm": 40}, "permittivity_at_633_nm": {"ε1": 8.8, "ε2": 12}, "dip_in_reflectance": {"wavelength_nm": 410, "reflectance_percent": 31}, "interband_ε2": {"0.5 eV": 26, "0.75 eV": 20, "1 eV": 11, "1.25 eV": 8.8, "1.5 eV": 5.6, "2 eV": 12, "3 eV": 6.1, "5 eV": 9.2}, "colour_CIELAB": {"L*": 71, "a*": -3, "b*": 9, "C*": 10}, "sunlight_absorbed_by_an_opaque_piece_percent": 55, "daylight_through_a_10_nm_film_percent": 33, "width_of_hyperbolic_range_eV": 0.0, "absorption_of_a_small_sphere_in_water_um2_per_um3": {"400 to 700 nm": 16, "700 to 1350 nm": 9.6}, "mean_interband_ε2_from_800_to_2500_nm": 13}, "ground_state": {"method": "r²SCAN", "program": "dft", "energy_above_hull_meV_per_atom": 13, "magnetic_order": "none"}, "notes_on_the_results": {"notes": ["The free electrons' plasma energy is 3.93 eV (4.6 across c and 2.0 along c). The plasmon is given for light polarised across c, where the crystal conducts best. That polarisation's ε₁ first rises through zero at 1.51 eV, but with an ε₂ of 6.4 that is too damped to count as a plasmon. The lowest zero that is sharp, or has little loss, is the plasmon at 13.60 eV.", "Up to 8 eV, the mean ε₂ of the transitions between bands has local peaks of 26 at 0.5 eV, 13 at 2.2 eV, 18 at 4.2 eV and 6.1 at 7.4 eV. For light polarised across c, the ε₂ of the transitions between bands is already over 1 at 0.3 eV, the lowest energy that is looked at, so no onset is given. A clear window, in which it stays under 1 just above the plasmon, is looked for only where the plasmon lies under 5 eV.", "At 633 nm, depending on the polarisation, it reflects 39% across c and 45% along c, a contrast of 7 points by the unrounded values.", "Between 0.5 and 5 eV, a small sphere of it in water absorbs with its most prominent peak at 1.45 eV, where its cross-section for each volume is 15 μm² per μm³ and ε is −2.0 + 6.9i for the polarisation that absorbs most. By 5 eV that cross-section has risen further, to 49. The sphere's plasmon needs ε₁ near −3.5 and a small ε₂.", "From 4.52 eV to 5.41 eV, ε₁ is negative for one polarisation and positive for another, and that is the widest of several such stretches. But to count as hyperbolic it has to be larger in size than ε₂ in both, and no such range is 0.05 eV wide. Within that stretch it comes nearest at 4.92 eV, where ε is −2.6 + 11i across c and 2.6 + 7.3i along c."]}, "run_times": {"this_property": ["r²SCAN single point with independent-particle optics (6 atoms, 392 k-points, 196-point k-mesh for the optics, 111 bands, k·p interpolation between the k-points): 53 s on 4 vCPUs (AMD EPYC)."]}}